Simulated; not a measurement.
{"formula": "La2FeZn2Ge4", "space_group": "I4/mmm", "property": "relaxed structure and formation energy", "method": {"name": "r²SCAN", "program": "dft", "known_error": "On magnetic metals in our tests, it missed measured formation enthalpies by 0.08 eV per atom and volumes by 2% on average. Its competing phases and elements may have used any of our builds. Put on one zero, their energies agreed within 0.13 meV per atom in nine of ten, but about one magnetic run in fifty ended in another state."}, "notes": ["A learned potential took the relaxation's first steps, and DFT finished it. No distortion of lower symmetry was looked for, except any that an order of spins or orbitals brings, so the crystal may be unstable against one.", "The hull is built from a list of measured and predicted phases of these elements, in the same method. Most of those were relaxed by a learned potential and then loosely by DFT, which in a few left the potential's cell as it was.", "In our tests the cohesive energies of 22 transition metals missed by 0.4 eV per atom on average, and a compound carries its elements' errors in proportion.", "The states at the Fermi level are averaged over about 0.1 eV.", "Our list of phases has no other structure of this formula, so none was compared.", "r²SCAN puts the magnetic metals Cr, Fe and Co too low in energy beside many of their compounds, so one that has been made can seem unstable, most of all where that element is among its competing phases. In our tests, the formation energies of CoSb, Co₂P, Zr₂Co, HfCo₂, FeGe, FeSi and Cr₃Si lay about 0.1 to 0.2 eV per atom above measured ones, but those of Pt's alloys with Cr or Fe (CrPt₃, FePt, FePt₃ and Fe₃Pt) lay about as far below.", "r²SCAN can give a metal moments that are too large, or that the real one lacks, and can choose the wrong order."], "values": {"formation_energy_eV_per_atom": -0.455, "energy_above_hull_meV_per_atom": 114, "cohesive_energy_eV_per_atom": 3.9, "band_gap_eV": 0.0, "states_at_fermi_level_per_eV_per_atom": 0.34, "unenhanced_sommerfeld_coefficient_mJ_per_K2_per_mol_of_atoms": 0.8, "density_g_per_cm3": 7.0, "volume_Å3_per_atom": 19.9, "magnetic_order": "antiferromagnetic", "kind_of_order_is_decided_in_this_method": true, "net_moment_μB_per_formula_unit": 0.0, "dimensions_of_bonding": 3, "is_polar": false, "nearest_neighbours_Å": {"Fe–Ge": 2.53, "Fe–Zn": 2.59, "La–Ge": 3.18}, "neighbours": {"La": "8 Ge at 3.18 Å and 4 Zn at 3.18 Å [cuboctahedron]", "Fe": "4 Ge at 2.53 Å and 2 Zn at 2.59 Å", "Zn": "1 Fe at 2.59 Å, 4 Ge at 2.70 Å and 4 La at 3.18 Å", "Ge": "1 Fe at 2.53 Å, 2 Zn at 2.70 Å, 2 Ge at 2.74 Å and 4 La at 3.18 Å"}, "shortest_distances_of_other_pairs_Å": {"Zn–Zn": 3.77, "La–Fe": 3.87}, "lowest_mixture_of_other_formulas": [{"formula": "La3Zn2Ge4", "space_group": "C2/m", "share_of_atoms": 0.383, "formation_energy_eV_per_atom": -0.809, "structure_is_from": "Alexandria"}, {"formula": "La2Zn3Ge6", "space_group": "Cmcm", "share_of_atoms": 0.367, "formation_energy_eV_per_atom": -0.484, "structure_is_from": "the Materials Project"}, {"formula": "Fe3Ge", "space_group": "Pm-3m", "share_of_atoms": 0.148, "formation_energy_eV_per_atom": -0.075, "structure_is_from": "the Materials Project"}, {"formula": "La3Zn4Ge4", "space_group": "Immm", "share_of_atoms": 0.102, "formation_energy_eV_per_atom": -0.694, "structure_is_from": "OQMD"}], "energy_above_that_mixture_meV_per_atom": 114}, "structure": {"cell": {"a": 6.326, "c": 8.949}, "sites": [["La", "4d", 0, 0.5, 0.25], ["Fe", "2a", 0, 0, 0], ["Zn", "4e", 0, 0, 0.2895], ["Ge", "8h", 0.2832, 0.2832, 0]], "relaxed_in": "r²SCAN", "before_relaxation": {"source": "a calculated one from the Alexandria database", "space_group": "I4/mmm", "cell": {"a": 6.317, "c": 8.93}, "sites": [["La", "4d", 0, 0.5, 0.25], ["Fe", "2a", 0, 0, 0], ["Zn", "4e", 0, 0, 0.2873], ["Ge", "8h", 0.2769, 0.2769, 0]]}}, "notes_on_the_results": {"notes": ["The formation energy is relative to double hcp La, ferromagnetic bcc Fe, hcp Zn and diamond Ge."]}, "run_times": {"relaxation_and_ground_state": ["The learned potential PET-OMat, first guess at the structure, which DFT may not use (9 atoms): 12 s on 4 vCPUs (AMD EPYC).", "r²SCAN single point, 6 runs: from 16 s (9 atoms, 75 k-points, spin-polarised) to 54 s (9 atoms, 8×8×8 k-mesh, spin-polarised) on 4 vCPUs (Intel Xeon), summing to 2.6 min.", "r²SCAN single point, 3 runs (18 atoms, spin-polarised): from 11 s (96 k-points, light settings) to 25 s (256 k-points) on 16 vCPUs (Intel Xeon), summing to 56 s.", "r²SCAN relaxation, 2 runs (spin-polarised, 5 steps): 14 s (9 atoms, 6×6×6 k-mesh) and 40 s (18 atoms, 108 k-points) on 16 vCPUs (Intel Xeon).", "r²SCAN single point with band energies (18 atoms, 256 k-points, bands at 111 k-points, spin-polarised): 68 s on 16 vCPUs (Intel Xeon).", "Together these used 59 vCPU-minutes."]}}